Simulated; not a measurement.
{"step": "SiI2N(CH3)2* → N(CH3)2* + SiI2*", "face": "hexagonal MoSi₂(10-11)", "about": "Part of a network of reactions for the thermal atomic layer deposition of MoSi2 on itself. The slab was cut from the crystal at rev-vdW-DF2's lattice (a = 4.612, c = 6.600 Å), and is 6.8 Å thick, with its lowest 45% of atoms held and Si outermost. In rev-vdW-DF2 it had the lowest surface energy, by only 0.7%, of 24 endings of 6 low-index faces that aren't polar, each in its smallest cell, at chemical potentials midway between those of the film's equilibria with its two neighbouring solids. In rev-vdW-DF2's tests of this slab with Cl, CO and an adatom, a finer k-mesh than the energies' moved an energy of adsorption by up to 0.02 eV (1.5%), a wider cell (where the site was the same) by 0.02 eV (1.3%), and more held layers by 0.03 eV (2.0%), where the percentages are of those energies' mean size. The solid MoSi2 of a cycle's reactions is the usual form, against which this one's static energy is +0.028 eV an atom in rev-vdW-DF2. The film is taken to be this form of the crystal, though it may grow in another, or be amorphous.", "method": "Plane-wave PAW DFT in our DFT code. rev-vdW-DF2 made the structures and vibrations, from starts that learned potentials proposed, and r²SCAN+rVV10, optB88-vdW and RPBE are single points on those structures. optB88-vdW is close kin to rev-vdW-DF2, so their agreement shows little, and RPBE has no dispersion, so it binds large fragments too weakly. A star marks what is adsorbed. Each fragment is alone in its cell on a clean face, where a film that grows is crowded and rough. Energies are electronic, with no zero-point energy unless they say so. The slab is Mo18Si42, with its lowest 27 atoms held, in a cell of 1.07 nm² by 25 Å, with a dipole correction. Its k-mesh is 2×2 shifted for structures and 3×3 for energies, which are extrapolated from a Gaussian smearing of 0.2 eV. Each energy had a search for lower electronic states. rev-vdW-DF2's also tested for a magnet, and the other methods have spin only where it found one. Wavenumbers are with the slab held still, so by the reduced mass the stretch of a bond to one of its atoms is too low, by up to about half where that atom is much the lighter. Reactants and products are each at their lowest found, and apart, from runs that aren't among those timed here. Atoms count as bonded within 1.22 times the sum of their covalent radii plus 0.1 Å, and hollows of different stacking aren't told apart.", "search": "The learned potential PET-MAD began 18 scans and 40 guesses with the bonds half made, and refined the lowest, which it also tried at 24 other places. Another learned potential climbed from 32 copies of the lowest tops. DFT tried 2 of the lowest paths, and a lower one may exist. Moves between sites and conformers are taken to be faster than the step. One calculator jumped between all these structures, which is the likely cause of any warning on its trajectory's energy.", "known_errors": ["Against 15 barriers of small molecules on Ru, Rh, Ir and NiAl, derived from measurements (three are those of functionals that match molecular beams, one of them RPBE), the mean absolute error was 0.41 eV (46% of the mean size) in rev-vdW-DF2, 0.50 (55%) in r²SCAN+rVV10, 0.35 (39%) in optB88-vdW and 0.16 (18%) in RPBE. On average rev-vdW-DF2 put the 7 from the gas 0.56 eV (77%) too low, the 5 splittings on the surface 0.29 eV (31%) too low and the 3 recombinations 0.28 eV (22%) too high. In rev-vdW-DF2, 29 differences between them of over 0.2 eV (0.87 on average) were 58% off, and 86% had the right sign. So rev-vdW-DF2 missed our pass mark (0.2 eV and 25%, with differences under 50% off and 85% right in sign). RPBE met it. Trends between faces are barely tested. No measured case had a halogen, a precursor or a large ligand, or was on Mo or a silicide.", "A random 162 steps were searched again on PET-MAD alone, about three times as hard and from another seed. In rev-vdW-DF2 its top was over 0.1 eV lower (about 14% of a typical barrier) in 24, and that much higher in 11. Only 10 of the lower ones were converged saddles that lead to the products, and those were at most 0.5 eV lower.", "As a test of the program alone, VASP made r²SCAN+rVV10 single points on the same structures for 1099 steps of smaller fragments without spin. Its barriers differed from our DFT code's by a mean 0.004 eV (0.6% of their mean size), and by at most 0.03."], "outcome": "The top is a saddle that was converged on DFT's forces, with a negative curvature along its mode. DFT relaxations from its two sides gave the structures before and after it. Those could stop at 0.05 eV/Å, so either may be a shelf and no true minimum.", "top_above_the_reactants_eV": {"rev-vdW-DF2": 0.37, "r²SCAN+rVV10": 0.42, "optB88-vdW": 0.34, "RPBE": 0.35, "range": "0.08 eV, 22% of their mean size (0.08 eV without RPBE)"}, "reaction_energy_eV": {"rev-vdW-DF2": -0.39, "r²SCAN+rVV10": -0.47, "optB88-vdW": -0.37, "RPBE": -0.49, "range": "0.12 eV, 28% of their mean size (0.10 eV without RPBE)", "signs": "agree"}, "rates": {"about": "By transition-state theory, at kT/h over the highest in free energy of the top and the two sides, with no tunnelling, diffusion or count of equivalent paths. Where two fragments meet, a constant is per site, and is to be multiplied by both coverages. The adsorbate's atoms vibrate harmonically on a rigid slab, with imaginary modes and those under 50 cm⁻¹ raised to that, which understates the entropy of what is loosely bound.", "°C": [200, 300, 400], "forward": {"rev-vdW-DF2_zero_point_change_to_the_top_eV": -0.04, "rev-vdW-DF2_prefactor_over_the_top_at_300_°C_per_s": "1.0e+13", "log10_rate_constant_per_s": {"rev-vdW-DF2": [9.5, 10.1, 10.6], "r²SCAN+rVV10": [8.9, 9.7, 10.2], "optB88-vdW": [9.9, 10.4, 10.9], "RPBE": [9.7, 10.3, 10.7], "range": [1.0, 0.7, 0.7], "range_without_RPBE": [1.0, 0.7, 0.7]}}, "backward": {"rev-vdW-DF2_zero_point_change_to_the_top_eV": -0.02, "rev-vdW-DF2_prefactor_over_the_top_at_300_°C_per_s": "3.5e+12", "log10_rate_constant_per_s": {"rev-vdW-DF2": [4.7, 6.1, 7.0], "r²SCAN+rVV10": [3.3, 4.9, 6.0], "optB88-vdW": [5.2, 6.5, 7.4], "RPBE": [3.8, 5.3, 6.4], "range": [1.9, 1.6, 1.4], "range_without_RPBE": [1.9, 1.6, 1.4]}}}, "in_rev-vdW-DF2": {"apart": {"SiI2N(CH3)2*": "N to 1 Si; Si to 1 Mo and 1 Si; I to 1 Si", "N(CH3)2*": "N to 2 Si", "SiI2*": "I to 1 Si; Si to 1 Mo and 1 Si"}, "along_the_path": {"before": {"eV_against_the_top_on_the_structures_mesh": -0.38, "parting_N5–Si10_Å": 1.95, "bonded": "N to 1 Si; Si to 1 Mo and 1 Si; I to 1 Si"}, "top": {"eV_against_the_top_on_the_structures_mesh": 0.0, "parting_N5–Si10_Å": 2.82, "bonded": "N to 1 Si; Si to 1 Mo and 1 Si; I to 1 Si"}, "after": {"eV_against_the_top_on_the_structures_mesh": -0.09, "parting_N5–Si10_Å": 3.51, "bonded": "N to 1 Si; Si to 1 Mo and 1 Si; I to 1 Si"}}, "at_the_top": {"bonds_to_the_slab_Å": {"N5–Si(s)": [1.84], "Si10–Mo(s)": [2.45], "Si10–Si(s)": [2.54], "I12–Si(s)": [3.04]}, "own_bonds_Å": {"C1–N5": 1.47, "N5–C6": 1.46, "Si10–I11": 2.49, "Si10–I12": 2.63}, "bader_charge_e": -0.76, "bader_charges_e": {"C1": 0.29, "N5": -1.35, "C6": 0.31, "Si10": 0.69, "I11": -0.44, "I12": -0.34}, "work_function_eV": {"clean": 5.07, "with_it": 4.64}, "d_band_centre_of_the_bonded_atoms_when_clean_eV": -0.1, "largest_move_of_a_slab_atom_Å": 0.39, "wavenumbers_cm-1": "71i 25 35 47 64 75 105 133 147 153 198 257 261 279 317 378 393 525 912 1018 1059 1100 1106 1198 1379 1404 1406 1419 1426 1443 2862 2867 2935 2947 3011 3015", "structure_Å": "C1 0.00 0.00 2.04; H2 -0.47 0.21 3.01; H3 1.10 -0.04 2.18; H4 -0.22 0.83 1.36; N5 -0.50 -1.28 1.52; C6 0.02 -2.31 2.41; H7 1.13 -2.37 2.38; H8 -0.39 -3.30 2.18; H9 -0.28 -2.06 3.44; Si10 -3.29 -1.49 1.17; I11 -3.70 -0.15 3.23; I12 -3.21 -3.89 2.25; Si(s) -0.65 -1.51 -0.30; Mo(s) -3.05 -0.78 -1.17; Si(s) -5.47 -2.20 0.08; Si(s) -3.75 -4.85 -0.58"}}, "notes_on_the_results": {"doubts": ["SiI2* moves an atom of the slab by 0.87 Å, so it doesn't simply lie on the face as that was cut."]}, "run_times": ["a search for a fragment's poses with the learned potential PET-MAD (72 atoms): 805 s on 16 vCPUs (Intel Xeon).", "a search for a step's saddles with the learned potential PET-MAD (72 atoms): 392 s on 16 vCPUs (AMD EPYC).", "rev-vdW-DF2 search for a saddle and its ends in our DFT code, with the learned potential PET-MAD choosing the steps (72 atoms): 278 s on 16 vCPUs (AMD EPYC).", "rev-vdW-DF2 relaxation of a slab in our DFT code (60 atoms): 35 s on 16 vCPUs (Intel Xeon).", "rev-vdW-DF2 single point on a slab in our DFT code, with a search for lower electronic states, 3 runs (60 to 72 atoms): 21 to 181 s each on 16 vCPUs (AMD EPYC, Intel Xeon).", "r²SCAN+rVV10 single point on a slab in our DFT code, with a search for lower electronic states, 2 runs (60 to 72 atoms): 84 to 94 s each on 16 vCPUs (AMD EPYC, Intel Xeon).", "optB88-vdW single point on a slab in our DFT code, with a search for lower electronic states, 2 runs (60 to 72 atoms): 38 to 48 s each on 16 vCPUs (Intel Xeon).", "RPBE single point on a slab in our DFT code, with a search for lower electronic states, 2 runs (60 to 72 atoms): 33 to 108 s each on 16 vCPUs (Intel Xeon).", "searches for saddles and their ends with a learned potential, and not DFT (72 atoms): 26 s on one shared H100.", "rev-vdW-DF2 force constants of an adsorbate by finite differences in our DFT code, 2 runs (72 atoms): 385 to 1,206 s each on 16 vCPUs (AMD EPYC, Intel Xeon)."]}